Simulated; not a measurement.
{"fragment": "Zn(C2H5)2", "formula": "ZnC4H10", "covered_by": "O*, 10 in the cell, or 9.8 a nm²", "face": "Ru(0001)", "about": "Part of a network of reactions for the thermal atomic layer deposition of Ru on itself. The slab was cut from the crystal at rev-vdW-DF2's lattice (a = 2.711, c = 4.276 Å), and is 6.4 Å thick, with its lowest 50% of atoms held. In rev-vdW-DF2's tests of this slab with Cl, CO and an adatom, a finer k-mesh than the energies' moved an energy of adsorption by up to 0.01 eV (0.5%), a wider cell (where the site was the same) by 0.01 eV (0.6%), and more held layers by 0.07 eV (3.3%), where the percentages are of those energies' mean size.", "method": "Plane-wave PAW DFT in our DFT code. rev-vdW-DF2 made the structures and vibrations, from starts that learned potentials proposed, and r²SCAN+rVV10, optB88-vdW and RPBE are single points on those structures. optB88-vdW is close kin to rev-vdW-DF2, so their agreement shows little. RPBE has no dispersion, so it binds large fragments too weakly, to the slab and to each other. A star marks what is adsorbed. Energies are electronic, with no zero-point energy unless they say so. PET-MAD ran with D3 dispersion. The slab is Ru64, with its lowest 32 atoms held, in a cell of 1.02 nm² by 25 Å, with a dipole correction. Its k-mesh is 2×2 shifted for structures and 3×3 shifted for energies, which are extrapolated from a Gaussian smearing of 0.2 eV. Each energy had a search for lower electronic states. rev-vdW-DF2's also tested for a magnet, and the other methods have spin only where it found one. In a bond or a structure the slab's atoms are marked (s) and the layer's (l), and z is from the slab's highest atom under the layer alone. Atoms count as bonded within 1.22 times the sum of their covalent radii plus 0.1 Å, and hollows of different stacking aren't told apart. Wavenumbers are with the slab held still, so by the reduced mass the stretch of a bond to one of its atoms is too low, by up to about half where that atom is much the lighter. The layer is held still too, so the stretch of a heavy atom's bond to one of its light atoms can be several times too low. The layer's copies are spectators, and whatever the equation names is added to them. Every structure has that same count, which stay whole on the slab but are arranged anew, and its energy is taken against the layer alone, as its own search arranged it, which needn't be the lowest way. What is added can squeeze the spectators into the rest of a small cell, which can cost more than on a wide face at this coverage. Only a metal atom that is added, bare or in a complex, may bond to spectators, and not if one of its ligands is their like. Any other bond to one counts as another species, and so as another step. Whether such a layer would form, or last at a process's temperature, isn't tested here.", "the_layer_alone_in_rev-vdW-DF2": {"copies_by_their_bonds": {"O to 3 Ru": 10}}, "known_errors": ["Against 9 binding energies of H, O and small molecules on Ru, Rh and Ir, derived from measurements, the mean absolute error was 0.33 eV (29% of the mean size) in rev-vdW-DF2, 0.49 (43%) in r²SCAN+rVV10, 0.33 (29%) in optB88-vdW and 0.29 (25%) in RPBE. In rev-vdW-DF2, all of them were too strong. RPBE's error is mostly that of NH₃ and two alkanes, which it binds too weakly or not at all. In rev-vdW-DF2, 7 differences between them of over 0.2 eV (0.61 on average) were 25% off, and 100% had the right sign. So rev-vdW-DF2 missed our pass mark (0.2 eV and 25%, with differences under 50% off and 85% right in sign). Trends between faces are barely tested. No measured case had a halogen, a precursor or a large ligand, or was on Mo or a compound.", "In all 26 whole reactions that were checked against tabulated enthalpies (of metal halides, carbonyls and RuO₄), all four methods put the way from the gaseous precursor to the film too far uphill, by a mean 1.6 to 1.9 eV a molecule (47% to 57% of the mean size). Their spread doesn't show this error, and how it's shared among the steps is unknown.", "That check is of clean faces. Among spectators only two values were checked, water's binding among O on Ru and CO's barrier to burning among O on Rh (with 0.44 of a layer, against the measured 0.5), and the mean absolute error was 0.18 eV (20% of the mean size) in rev-vdW-DF2, 0.33 (37%) in r²SCAN+rVV10, 0.18 (21%) in optB88-vdW and 0.27 (30%) in RPBE. These are too few for a pass.", "A lower arrangement may exist. A fragment that is no step's reactant has seldom had such a start.", "Of 161 random states and tops on covered faces, a search twice as long from another seed found one lower by over 0.1 eV for 29 (18%), by 1.12 eV at most, and only a higher one for 25. It found one for 1 of the 2 that had none.", "In 14 random cases with no spin in the narrower cells, VASP's r²SCAN+rVV10 gave the saddles' heights over their two ends within 0.008 eV of this program's on average (1.0% of their mean size), and 0.04 eV at worst."], "search": "The learned potential PET-MAD relaxed 56 starts, and then 48 changes to the lowest. The starts brought the free molecule down onto the layer or into a hole in it, or took its poses from the clean face, so a lower form may lie behind a barrier. Some were set aside, as it broke up (18 starts). Another learned potential relaxed the lowest again. DFT relaxed 7 of the proposed structures. The given state is from one that was taken from the path of a step.", "reaction": "Zn(C2H5)2(g) → Zn(C2H5)2*", "its_energy_eV": {"covered": {"rev-vdW-DF2": -1.19, "r²SCAN+rVV10": -1.54, "optB88-vdW": -1.33, "RPBE": 0.24, "range": "1.78 eV, 166% of their mean size (0.35 eV without RPBE)", "signs": "differ, but only by RPBE's"}}, "entrance": "PET-MAD pressed the molecule through the layer onto the slab and lifted it off in several ways, and DFT relaxed only the highest point of the lowest one or two, with the height of its centre held and springs that keep its bonds from stretching far, which can raise it. A point whose layer then moved by over 0.8 Å is passed over, so the easiest way in may be lower. It lay 3.4 Å from the slab, and at -0.57 eV against the free molecule in rev-vdW-DF2. So no clear barrier over the gas was seen, but the potential may hide one further in.", "in_rev-vdW-DF2": {"bonded": "H to 1 Ru", "bonds_to_the_slab_Å": {"H11–Ru(s)": [1.99]}, "own_bonds_Å": {"Zn1–C2": 1.95, "C2–C5": 1.53, "Zn1–C9": 2.01, "C9–C12": 1.52}, "bader_charge_e": 0.31, "bader_charges_e": {"Zn1": 0.81, "C2": -0.26, "C5": 0.04, "C9": -0.32, "C12": 0.04}, "work_function_eV": {"the_layer_alone": 6.38, "with_it": 5.43}, "wavenumbers_cm-1": "23 56 59 70 77 85 90 139 157 206 211 236 271 449 532 623 714 785 882 915 930 995 1010 1018 1133 1163 1213 1340 1351 1365 1402 1427 1435 1439 1441 2616 2906 2933 2936 2951 2967 2978 2979 2998 3014", "to_the_nearest_spectators_Å": ["Zn1–O(l) 2.53", "H11–O(l) 2.64", "H13–O(l) 2.67"], "structure_Å": "Zn1 0.00 0.00 3.34; C2 -0.93 -1.34 4.41; H3 -1.82 -0.85 4.83; H4 -0.28 -1.60 5.26; C5 -1.31 -2.59 3.61; H6 -1.85 -3.32 4.23; H7 -0.43 -3.10 3.19; H8 -1.98 -2.34 2.77; C9 1.04 1.51 2.51; H10 0.24 2.21 2.23; H11 1.39 0.81 1.69; C12 2.18 2.13 3.30; H13 2.61 3.02 2.81; H14 1.81 2.47 4.29; H15 2.99 1.41 3.47; Ru(s) 1.25 1.59 -0.13; O(l) -1.34 -0.05 1.19; O(l) 3.86 0.07 1.14; O(l) 1.28 4.62 1.15"}, "notes": ["On the clean face it relaxed to Zn(C2H5)* + C2H5*."], "doubts": ["Some of these results are doubtful; see the notes after them."], "notes_on_the_results": {"doubts": ["On PET-MAD 18 of 56 starts of Zn(C2H5)2* broke up, so it may split where it reaches the slab, as most of those starts put it in a ready hole in the layer. Its state is only the lowest that stayed whole."]}, "run_times": ["a search for a fragment's layers with the learned potential PET-MAD (82 atoms): 707 s on 16 vCPUs (AMD EPYC).", "anneals by molecular dynamics, and relaxations with a learned potential, and not DFT (74 atoms): 107 s on one shared H100.", "relaxations with a learned potential, and not DFT, 2 runs (74 to 89 atoms): 1 to 2 s each on one shared H100.", "rev-vdW-DF2 relaxation of a slab in our DFT code, 11 runs (74 to 89 atoms): 36 to 575 s each on 16 vCPUs (AMD EPYC, Intel Xeon).", "rev-vdW-DF2 single point on a slab in our DFT code, with a search for lower electronic states, 7 runs (74 to 89 atoms): 19 to 834 s each on 16 vCPUs (AMD EPYC, Intel Xeon).", "a search for a fragment's poses with the learned potential PET-MAD (79 atoms): 1,328 s on 16 vCPUs (AMD EPYC).", "a search for a fragment's poses among spectators with the learned potential PET-MAD (89 atoms): 1,041 s on 16 vCPUs (Intel Xeon).", "r²SCAN+rVV10 single point on a slab in our DFT code, with a search for lower electronic states, 4 runs (74 to 89 atoms): 116 to 446 s each on 16 vCPUs (AMD EPYC, Intel Xeon).", "optB88-vdW single point on a slab in our DFT code, with a search for lower electronic states, 4 runs (74 to 89 atoms): 38 to 103 s each on 16 vCPUs (AMD EPYC, Intel Xeon).", "RPBE single point on a slab in our DFT code, with a search for lower electronic states, 4 runs (74 to 89 atoms): 33 to 151 s each on 16 vCPUs (AMD EPYC, Intel Xeon).", "rev-vdW-DF2 force constants of an adsorbate by finite differences in our DFT code, 3 runs (89 atoms): 663 to 736 s each on 16 vCPUs (Intel Xeon).", "rev-vdW-DF2 relaxation with a molecule's height held in our DFT code, with the learned potential PET-MAD choosing the steps, 2 runs (89 atoms): 124 to 335 s each on 16 vCPUs (AMD EPYC, Intel Xeon)."]}